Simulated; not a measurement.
{"formula": "SnSe2", "space_group": "P-3m1", "property": "core-level shift in X-ray photoemission", "of": {"line": "Sn 3d", "reference": "white tin, in space group 141"}, "method": {"name": "r²SCAN without spin–orbit coupling, with a core electron taken out of one atom in a supercell of 54 atoms, and the valence electrons relaxed (ΔSCF). Our own script subtracts the reference crystal's result", "program": "VASP 6.6.1, with our DFT code and pydefect 0.10.1 for a charged supercell's images", "known_error": "In our tests on 31 lines of mostly covalent crystals with a gap and no oxygen or halogen, it missed the measured shifts by 0.3 eV on average, usually too high, and by about 0.9 in diamond, AlN and ZnS, while in ionic oxides most shifts were about 1 eV too high."}, "notes": ["The hole leaves the supercell charged. The screening part includes a correction of +0.19 eV for its periodic images, with the electrons' permittivity of 7.6 to 10.0 that our DFT code gives in r²SCAN.", "Counted from the valence band's top, as the known error's measurements of such crystals are too, a shift tells as much of that top as of the atom's charge. Counted from the Fermi level, as most spectra are, the line would lie higher by up to that top's real distance from the conduction band. The top is r²SCAN's, whose error differs between kinds of state, so a small shift between two crystals with unlike tops may be the functional's.", "A positive shift is a higher binding energy than the reference's. The initial-state part is from the level's depth in the ground state, and the screening part is positive where the hole is screened less well than in the reference. Satellites, vibrations and surfaces are left out.", "The level's depth is from the crystal's own cell, and the screening part from two runs of the supercell with the same settings, with the hole and without. There the hole's atom is a species of its own, and the others may have softer PAW files.", "The reference was calculated at its measured structure."], "caution": "The crystal's structure or ground state is in some doubt; see the notes after the results.", "structure": {"cell": {"a": 3.825, "c": 6.232}, "sites": [["Sn", "1a", 0, 0, 0], ["Se", "2d", "1/3", "2/3", 0.2529]], "relaxed_in": "r²SCAN+rVV10", "starting_structure": "a measured one from the Crystallography Open Database"}, "values": {"binding_energy_from_the_valence_band_top_eV": 485.28, "binding_energy_shift_eV": 0.38, "initial_state_part_eV": -0.35, "screening_part_eV": 0.73, "counted_from": "the valence band's top", "reference_counted_from": "the Fermi level"}, "ground_state": {"method": "r²SCAN+rVV10", "program": "our DFT code", "energy_above_hull_meV_per_atom": 0, "magnetic_order": "none"}, "notes_on_the_results": {"notes": ["The remaining notes are on the crystal's structure and ground state.", "At its size, the gap in r²SCAN+rVV10 is typically 20 to 40% too narrow, by our tests, and can be under half the real one."]}, "run_times": {"this_property": ["Our DFT code, r²SCAN DFPT permittivity and Born charges with their ground state (3 atoms, 450 k-points, 450-point k-mesh for the density and further k-points of its own for the field's response): 29 s on 4 vCPUs (AMD EPYC).", "pydefect, image-charge correction: 1 s on 4 vCPUs (Intel Xeon).", "Its runs, timed or not, include those on its reference."]}}